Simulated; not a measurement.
{"formula": "Na2TlCeSe4", "space_group": "P2/m", "property": "plasma frequency and Fermi velocity", "method": {"name": "r²SCAN+rVV10", "program": "The DFT code and BoltzTraP2 26.3.1", "known_error": "In our tests on 28 metals, its plasma frequencies missed the measured ones by 13% in the median and were mostly too high, most of all in the magnets Fe and FeSn, at 1.7 and 2.6 times the measured."}, "notes": ["BoltzTraP2 interpolated the bands from 732 irreducible k-points. The sums over the Fermi surface are at 300 K, without spin–orbit coupling. The plasma frequency is Drude's, unscreened. All electrons are taken to have one mean free path λ, which isn't calculated. Correlations that make electrons heavier are left out.", "These are the figures of the magnetic order that is given, and can change much with that order.", "Where Ce's 4f states lie at the Fermi level, their correlation can make the real velocity and plasma frequency far lower.", "The remaining notes are on the crystal's structure and ground state.", "r²SCAN leaves the 4f electron of trivalent Ce at the Fermi level, which can make an insulator a metal. A partly filled 4f shell has several states in r²SCAN, and a calculation can end in one that is up to 0.1 eV per atom above the lowest.", "r²SCAN+rVV10 can give a metal moments that are too large, or that the real one lacks, and can choose the wrong order."], "caution": "The crystal's structure or ground state is in some doubt; see the notes after the results.", "values": {"plasma_frequency_eV": 1.56, "rms_fermi_velocity_1e5_m_per_s": 1.55, "resistivity_times_mean_free_path_1e-16_ohm_m2": 66.8, "lowest_plasma_frequency_eV": 0.9, "highest_plasma_frequency_eV": 1.95, "resistivity_times_mean_free_path_along_best_axis_1e-16_ohm_m2": 47.4, "resistivity_times_mean_free_path_along_worst_axis_1e-16_ohm_m2": 207, "spin_polarisation_of_current_percent": -32}, "structure": {"cell": {"a": 7.374, "b": 4.165, "c": 7.229, "beta": 109.72}, "sites": [["Na", "1a", 0, 0, 0], ["Na", "1f", 0, 0.5, 0.5], ["Tl", "1e", 0.5, 0.5, 0], ["Ce", "1g", 0.5, 0, 0.5], ["Se", "2m", 0.2642, 0, 0.7586], ["Se", "2n", 0.2568, 0.5, 0.258]], "relaxed_in": "r²SCAN+rVV10", "starting_structure": "a calculated one from the Alexandria database"}, "ground_state": {"method": "r²SCAN+rVV10", "program": "dft", "energy_above_hull_meV_per_atom": 46, "magnetic_order": "ferromagnetic", "kind_of_order_is_decided_in_this_method": false}, "notes_on_the_results": {"notes": ["The plasma frequency is 1.95 eV at 2° from c, 1.63 along b and 0.90 at 2° from the normal to the bc plane, with a root mean square of 1.56.", "The resistivity times λ is 47.4 × 10⁻¹⁶ Ω m² at 2° from c, 52.7 along b and 207 at 2° from the normal to the bc plane, with a harmonic mean of 66.8.", "The mean plasma frequency is 0.91 eV for the majority spin and 1.26 eV for the minority spin, which add in squares. In these sums the two spins have 0.95 and 0.06 states per eV and atom, with root-mean-square velocities of 0.93 and 5.20 × 10⁵ m/s. With one relaxation time, the current's spin polarisation is 32%, in favour of the minority spin.", "The remaining notes are on the crystal's structure and ground state.", "The magnetic order is undecided, since the lowest states are too close to rank with confidence."]}, "run_times": {"this_property": ["r²SCAN+rVV10 single point with band energies, 5 runs (8 atoms, 432 k-points, spin-polarised): from 80 s (bands at 275 k-points) to 4.0 min (bands at 320 k-points) on 16 vCPUs, summing to 13 min.", "BoltzTraP2, band interpolation and Boltzmann transport, 3 runs (8 atoms, 3 bands): from 3 s (104 irreducible k-points) to 4 s (732 irreducible k-points) on 4 vCPUs (AMD EPYC), summing to 10 s.", "Together these used 3.4 vCPU-hours."]}}